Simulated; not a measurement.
{"material": "Fd-3m TiW(100) [bcc (100)] on P2₁/m NbSe₃(001)", "family": "joints between two conductors", "design": {"substrate": "NbSe3", "film": "TiW", "fit": 1}, "method": "One abrupt interface between two stoichiometric slabs in vacuum, at 0 K, with the film strained to the substrate. Indices are on the axes of each space group's standard setting. Each crystal was relaxed beforehand in r²SCAN+rVV10 in VASP. The learned potential PET-MAD ranked its faces and endings, and with D3 chose the arrangement, and but for magnetic metals and some other magnets set the film's thinning and inner displacements and each slab's far face, which DFT holds as they are. r²SCAN+rVV10 in our DFT code (PAW, 480 eV, dipole correction) relaxed up to 6 Å on each side of the interface, and the same atoms of each slab alone, for up to three pairs of endings. The values are those of the pair with the highest work of separation less the cost of its two cuts, which is the potential's less what the bare slabs gain in DFT.", "check_against_measurements": {"summary": "The works were compared with published values for 30 pairs. The 6 pairs of solid elements, whose values rest on estimated surface energies, were 0.27 J/m² off (root mean square), but the 24 of a metal on a carbide, nitride or boride, mostly measured as liquid drops and then raised by 28% (the median by which the solid metals' calculated surface energies exceed their liquids' measured surface tensions), were 1.3 J/m² too high on average, and their differences hardly beat predicting none (1.15 against 1.26 J/m²). The work functions of 41 faces, nearly all of elements, were 0.31 eV off, and 0.11 eV too low on average. Works between other compounds, and the distance, are unchecked. About a fifth of the library was added after this comparison: most of its magnets, ordered alloys and semimetals, every crystal of over 24 atoms, and those with Pr, Nd or a noble gas.", "properties": {"work of separation": {"bar": "missed, with an error in a change of 1.18 J/m², against a bar of 0.45 and 1.44 for predicting no change", "least_change_taken_as_resolved": "1.45 J/m²"}, "contact potential": {"bar": "missed, with an error in a change of 0.41 eV, against a bar of 0.30 and 0.82 for predicting no change", "least_change_taken_as_resolved": "0.45 eV"}}}, "warnings": ["TiW is a small ordered cell, which stands for a crystal whose mixed atoms are usually disordered.", "Nothing tests how far the two crystals would react in time, or whether this interface could be grown. Other faces, endings or oxygen contents can give very different values."], "caution": "Some of these results are doubtful; see the notes after them.", "substrate": {"formula": "NbSe3", "space_group": "P2_1/m", "lattice_lengths_A": [10.082, 3.496, 15.575], "face": "(001)", "cells_in_the_ending": 1, "outer_planes_before_relaxing": "Se₃, Nb at 0.8 Å, Nb at 2.0 Å, Se₃ at 2.6 Å", "on_the_relaxed_bare_face": "each element's outermost atom lies at a depth of 0.0 Å for Se and 1.0 Å for Nb", "bare_work_function_eV": 4.51}, "film": {"formula": "TiW", "space_group": "Fd-3m", "lattice_lengths_A": [6.341, 6.341, 6.341], "face": "(100)", "cells_in_the_ending": 1, "outer_planes_before_relaxing": "TiW, TiW at 1.6 Å", "on_the_relaxed_bare_face": "each element's outermost atom lies at a depth of 0.0 Å for Ti and 0.3 Å for W", "note": "The lattice lengths are the unstrained crystal's, and the bare levels the strained film's.", "bare_work_function_eV": 3.73}, "fit": "5 cells of TiW(100) on 3 of NbSe₃(001), with [031] along [100], in 105.7 Å² and 152 atoms; the film is strained by +4.6% and +0.6% in the plane and −3.2% along its normal", "values": {"work_of_separation_J_per_m2": 3.44, "shortest_distance_across_A": 2.49, "contact_potential_eV": -0.78}, "standard_errors": {}, "definitions": {"work_of_separation_J_per_m2": "The energy to part the interface into two relaxed slabs, with the film still strained.", "shortest_distance_across_A": "The shortest distance between an atom of the substrate and one of the film.", "contact_potential_eV": "The film's work function less the substrate's, on the bare faces that join."}, "search": ["the learned potential PET-MAD, with D3's dispersion, relaxed 32 placings of 2 pairs of endings, and has a work of separation of 3.77 J/m² for this one", "NbSe₃ ends, before relaxing and in one cell of its face, in Se₃, Nb at 0.8 Å, Nb at 2.0 Å, Se₃ at 2.6 Å", "TiW ends, before relaxing and in one cell of its face, in TiW, TiW at 1.6 Å", "TiW's indices are on its ordered cell's axes, and its (100) is the (100) face of its parent bcc"], "other_endings": ["in the same DFT with NbSe₃ ending in Se, Se₂ at 0.5 Å, Nb at 1.0 Å, Nb at 2.3 Å, which ranks 0.47 J/m² behind: contact potential −1.62 eV and work of separation 2.98 J/m², with a bare work function of 5.35 eV for NbSe₃ and Ti–Se nearest across (its joined cell's furthest atom, of Se, moved 2.42 Å; less sure, for a rearranged joined cell and the start of a reaction or of mixing)"], "bonding": "shortest distance across 2.49 Å (W–Se, the film's atom first); contacts within 1.17 times their covalent radii and 0.7 Å of both atoms' shortest: W–Se 18.0 per nm² at 2.49–3.11 Å, Ti–Se 20.8 per nm² at 2.50–2.95 Å, W–Nb 0.9 per nm² at 2.97 Å, Ti–Nb 0.9 per nm² at 3.19 Å", "structure": {"cell_A": [[0.0, 10.082, 0.0], [-10.488, 0.0, 0.0], [0.0, 0.0, 40.32]], "symbols": "Se Se Se Nb Nb Se Se Se Se Se Se Nb Nb Se Se Se Se Se Se Nb Nb Se Se Se Se Se Se Nb Nb Se Se Se Se Se Se Nb Nb Se Se Se Se Se Se Nb Nb Se Se Se Se Se Se Nb Nb Se Se Se Se Se Se Nb Nb Se Se Se Se Se Se Nb Nb Se Se Se Ti W Ti W Ti W Ti W Ti W Ti W Ti W Ti W Ti W Ti W Ti W Ti W Ti W Ti W Ti W Ti W Ti W Ti W Ti W Ti W Ti W Ti W Ti W Ti W Ti W Ti W Ti W Ti W Ti W Ti W Ti W Ti W Ti W Ti W Ti W Ti W Ti W Ti W Ti W Ti W", "substrate_atoms": 72, "positions_from_the_learned_potential_A": [[-4.37, 1.8, 7.0], [-4.37, 8.77, 7.63], [-6.12, 5.92, 7.77], [-6.12, 0.55, 8.41], [-4.37, 6.79, 9.54], [-4.37, 1.49, 10.13], [-6.11, 4.83, 9.94], [-6.12, 8.61, 10.34], [-4.37, 6.74, 12.3], [-4.37, 0.47, 12.59], [-6.12, 3.86, 12.6], [-6.12, 8.59, 13.05], [-4.37, 4.74, 14.36], [-4.37, 9.47, 14.82], [-6.12, 6.62, 14.98], [-6.12, 3.0, 15.39], [-4.2, 5.05, 17.14], [-5.83, 7.77, 18.37], [-4.48, 1.47, 18.42], [-6.0, 3.49, 18.09], [-4.63, 5.76, 19.52], [-7.84, 8.36, 21.37], [-6.84, 1.31, 21.43], [-6.47, 4.26, 20.49], [-0.87, 1.8, 7.0], [-0.88, 8.77, 7.63], [-2.62, 5.92, 7.77], [-2.62, 0.55, 8.41], [-0.87, 6.79, 9.54], [-0.87, 1.49, 10.13], [-2.62, 4.83, 9.94], [-2.62, 8.61, 10.34], [-0.87, 6.74, 12.3], [-0.87, 0.47, 12.59], [-2.62, 3.86, 12.6], [-2.62, 8.59, 13.05], [-0.87, 4.74, 14.36], [-0.87, 9.47, 14.82], [-2.62, 6.62, 14.98], [-2.62, 3.0, 15.39], [-0.75, 4.77, 18.65], [-2.63, 7.64, 19.44], [-1.0, 1.33, 17.99], [-2.82, 3.23, 18.11], [-0.35, 6.94, 19.95], [-4.8, 7.34, 21.56], [-3.69, 0.37, 21.38], [-2.95, 3.71, 21.02], [-7.87, 1.8, 7.0], [-7.87, 8.77, 7.63], [-9.61, 5.92, 7.77], [-9.61, 0.55, 8.41], [-7.86, 6.79, 9.54], [-7.87, 1.49, 10.13], [-9.61, 4.83, 9.94], [-9.61, 8.61, 10.34], [-7.87, 6.74, 12.3], [-7.87, 0.47, 12.59], [-9.61, 3.86, 12.6], [-9.61, 8.59, 13.05], [-7.87, 4.74, 14.36], [-7.87, 9.47, 14.82], [-9.61, 6.62, 14.98], [-9.61, 3.0, 15.39], [-8.0, 4.93, 17.23], [-9.38, 7.98, 18.35], [-7.79, 1.48, 18.39], [-9.65, 2.91, 17.9], [-7.54, 6.33, 19.24], [-0.48, 9.4, 21.28], [-10.07, 2.38, 21.34], [-9.17, 5.43, 21.38], [-7.92, 8.4, 33.32], [-6.86, 1.35, 33.09], [-5.82, 9.41, 31.82], [-8.97, 0.34, 31.8], [-6.87, 1.35, 30.26], [-7.92, 8.4, 30.22], [-8.97, 0.34, 28.69], [-5.82, 9.41, 28.7], [-7.92, 8.4, 27.18], [-6.87, 1.35, 27.17], [-5.81, 9.42, 25.61], [-8.97, 0.34, 25.62], [-6.86, 1.35, 24.13], [-7.9, 8.39, 24.13], [-8.95, 0.34, 22.47], [-5.8, 9.41, 22.67], [-3.73, 0.34, 33.32], [-2.67, 3.36, 33.09], [-1.62, 1.34, 31.82], [-4.77, 2.35, 31.8], [-2.67, 3.36, 30.26], [-3.72, 0.34, 30.22], [-4.77, 2.36, 28.69], [-1.62, 1.35, 28.7], [-3.72, 0.34, 27.17], [-2.67, 3.36, 27.17], [-1.63, 1.35, 25.59], [-4.76, 2.35, 25.64], [-2.67, 3.34, 24.08], [-3.7, 0.33, 24.11], [-4.77, 2.42, 22.46], [-1.6, 1.31, 22.64], [-5.82, 4.37, 33.32], [-4.76, 7.4, 33.09], [-3.72, 5.38, 31.82], [-6.87, 6.39, 31.8], [-4.77, 7.4, 30.26], [-5.82, 4.37, 30.22], [-6.87, 6.39, 28.69], [-3.72, 5.38, 28.7], [-5.83, 4.37, 27.19], [-4.77, 7.4, 27.18], [-3.71, 5.37, 25.64], [-6.88, 6.38, 25.64], [-4.76, 7.39, 24.18], [-5.8, 4.36, 24.12], [-6.87, 6.22, 22.44], [-3.76, 5.38, 22.74], [-1.63, 6.39, 33.32], [-0.57, 9.41, 33.09], [-10.01, 7.39, 31.82], [-2.67, 8.4, 31.8], [-0.58, 9.41, 30.26], [-1.63, 6.39, 30.22], [-2.67, 8.4, 28.69], [-10.02, 7.4, 28.7], [-1.61, 6.39, 27.17], [-0.58, 9.41, 27.17], [-10.01, 7.4, 25.59], [-2.66, 8.4, 25.62], [-0.6, 9.44, 24.06], [-1.65, 6.39, 24.06], [-2.57, 8.28, 22.27], [-10.02, 7.43, 22.63], [-10.02, 2.36, 33.32], [-8.96, 5.38, 33.09], [-7.92, 3.36, 31.82], [-0.58, 4.37, 31.8], [-8.97, 5.38, 30.26], [-10.02, 2.35, 30.22], [-0.58, 4.37, 28.69], [-7.92, 3.36, 28.7], [-10.02, 2.35, 27.17], [-8.98, 5.38, 27.17], [-7.94, 3.36, 25.6], [-0.59, 4.37, 25.61], [-8.99, 5.35, 24.09], [-10.02, 2.37, 24.09], [-0.76, 4.42, 22.39], [-7.86, 3.37, 22.63]], "relaxed_positions_A": [[-4.37, 1.8, 7.0], [-4.37, 8.77, 7.63], [-6.12, 5.92, 7.77], [-6.12, 0.55, 8.41], [-4.37, 6.79, 9.54], [-4.37, 1.49, 10.13], [-6.11, 4.83, 9.94], [-6.12, 8.61, 10.34], [-4.37, 6.74, 12.3], [-4.37, 0.47, 12.59], [-6.12, 3.86, 12.6], [-6.12, 8.59, 13.05], [-4.37, 4.74, 14.36], [-4.37, 9.47, 14.82], [-6.12, 6.62, 14.98], [-6.12, 3.0, 15.39], [-4.21, 5.09, 17.17], [-5.9, 7.84, 18.36], [-4.49, 1.54, 18.39], [-6.04, 3.56, 18.12], [-4.75, 5.86, 19.52], [-7.75, 8.39, 21.36], [-6.73, 1.34, 21.44], [-6.57, 4.32, 20.51], [-0.87, 1.8, 7.0], [-0.88, 8.77, 7.63], [-2.62, 5.92, 7.77], [-2.62, 0.55, 8.41], [-0.87, 6.79, 9.54], [-0.87, 1.49, 10.13], [-2.62, 4.83, 9.94], [-2.62, 8.61, 10.34], [-0.87, 6.74, 12.3], [-0.87, 0.47, 12.59], [-2.62, 3.86, 12.6], [-2.62, 8.59, 13.05], [-0.87, 4.74, 14.36], [-0.87, 9.47, 14.82], [-2.62, 6.62, 14.98], [-2.62, 3.0, 15.39], [-0.77, 4.91, 18.51], [-2.68, 7.67, 19.4], [-1.02, 1.33, 17.93], [-2.74, 3.25, 18.08], [-0.36, 7.11, 19.85], [-4.71, 7.35, 21.62], [-3.6, 0.41, 21.4], [-3.01, 3.86, 20.84], [-7.87, 1.8, 7.0], [-7.87, 8.77, 7.63], [-9.61, 5.92, 7.77], [-9.61, 0.55, 8.41], [-7.86, 6.79, 9.54], [-7.87, 1.49, 10.13], [-9.61, 4.83, 9.94], [-9.61, 8.61, 10.34], [-7.87, 6.74, 12.3], [-7.87, 0.47, 12.59], [-9.61, 3.86, 12.6], [-9.61, 8.59, 13.05], [-7.87, 4.74, 14.36], [-7.87, 9.47, 14.82], [-9.61, 6.62, 14.98], [-9.61, 3.0, 15.39], [-8.03, 4.96, 17.22], [-9.36, 8.1, 18.24], [-7.84, 1.52, 18.38], [-9.69, 2.97, 17.94], [-7.63, 6.41, 19.27], [-0.41, 9.43, 21.28], [-10.04, 2.43, 21.36], [-9.35, 5.54, 21.24], [-7.87, 8.4, 33.35], [-6.81, 1.34, 33.13], [-5.76, 9.41, 31.86], [-8.91, 0.34, 31.84], [-6.81, 1.35, 30.29], [-7.86, 8.4, 30.26], [-8.91, 0.34, 28.73], [-5.76, 9.41, 28.73], [-7.86, 8.41, 27.18], [-6.82, 1.35, 27.22], [-5.76, 9.43, 25.66], [-8.91, 0.34, 25.64], [-6.78, 1.36, 24.15], [-7.84, 8.4, 24.14], [-8.87, 0.36, 22.48], [-5.72, 9.42, 22.68], [-3.67, 0.34, 33.35], [-2.61, 3.36, 33.13], [-1.57, 1.34, 31.86], [-4.72, 2.35, 31.84], [-2.62, 3.36, 30.29], [-3.67, 0.34, 30.26], [-4.72, 2.35, 28.73], [-1.57, 1.34, 28.73], [-3.65, 0.32, 27.2], [-2.61, 3.36, 27.23], [-1.57, 1.35, 25.63], [-4.69, 2.34, 25.66], [-2.62, 3.35, 24.15], [-3.64, 0.34, 24.15], [-4.66, 2.48, 22.46], [-1.53, 1.31, 22.69], [-5.77, 4.37, 33.35], [-4.71, 7.39, 33.13], [-3.66, 5.38, 31.86], [-6.81, 6.38, 31.84], [-4.72, 7.39, 30.29], [-5.76, 4.37, 30.26], [-6.81, 6.39, 28.73], [-3.67, 5.38, 28.73], [-5.78, 4.37, 27.2], [-4.72, 7.4, 27.23], [-3.66, 5.37, 25.67], [-6.85, 6.39, 25.63], [-4.72, 7.39, 24.22], [-5.73, 4.36, 24.17], [-6.87, 6.2, 22.36], [-3.69, 5.36, 22.76], [-1.57, 6.39, 33.35], [-0.51, 9.41, 33.13], [-9.96, 7.39, 31.86], [-2.62, 8.4, 31.84], [-0.52, 9.41, 30.29], [-1.57, 6.38, 30.26], [-2.62, 8.4, 28.73], [-9.96, 7.39, 28.73], [-1.55, 6.4, 27.19], [-0.52, 9.41, 27.2], [-9.94, 7.41, 25.6], [-2.6, 8.41, 25.63], [-0.53, 9.46, 24.09], [-1.61, 6.41, 24.1], [-2.49, 8.31, 22.28], [-9.95, 7.49, 22.66], [-9.96, 2.35, 33.35], [-8.9, 5.38, 33.13], [-7.86, 3.36, 31.86], [-0.52, 4.37, 31.84], [-8.91, 5.38, 30.29], [-9.96, 2.35, 30.26], [-0.52, 4.37, 28.73], [-7.86, 3.36, 28.73], [-9.97, 2.34, 27.2], [-8.91, 5.38, 27.2], [-7.9, 3.36, 25.63], [-0.52, 4.38, 25.61], [-8.94, 5.37, 24.05], [-9.95, 2.39, 24.12], [-0.77, 4.41, 22.45], [-7.75, 3.33, 22.73]], "largest_force_eV_per_A": 0.036}, "notes_on_the_results": {"warnings": ["The joined cell has rearranged, moving an atom of Se in NbSe₃ by 3.6 Å, and another search could end elsewhere.", "The crystals have begun to react or mix, and the values include that. These atoms have lost at least half of their shortest bonds to their own crystal, and are bonded to the other: 1 Se of NbSe₃ (from Se to Ti), 2 Se of NbSe₃ (from Nb to W) and 2 Se of NbSe₃ (from Nb to Ti)."]}, "run_times": ["structure search with the learned potential PET-MAD and D3 (152 atoms): 396 s on 16 vCPUs (AMD EPYC).", "r²SCAN+rVV10 relaxation of a slab in our DFT code, 5 runs (72 to 152 atoms): 73 to 1,316 s each on 16 vCPUs (AMD EPYC, Intel Xeon).", "r²SCAN+rVV10 single point of a slab in our DFT code, 2 runs (152 atoms): 246 to 471 s each on 60 vCPUs (AMD EPYC, Intel Xeon).", "r²SCAN+rVV10 single point of a slab in our DFT code, 3 runs (72 to 80 atoms): 108 to 174 s each on 16 vCPUs (Intel Xeon)."]}